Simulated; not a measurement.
{"formula": "Rb2ScPuSe4", "space_group": "P2/m", "property": "electric field gradients and quadrupole couplings", "method": {"name": "r²SCAN+rVV10", "program": "dft", "known_error": "In our tests on 74 crystals, none a known magnet or with a U, 83 quadrupole couplings lay typically 10% from the measured ones, but small ones can be far off, and in four salts with nearly degenerate d orbitals Fe's Mössbauer splittings were mostly 1.6 to 3 times too large."}, "notes": ["The gradients are for atoms at rest. Vzz is the tensor's principal value of largest size. A coupling is the size of eQVzz/h, for the isotope's tabulated quadrupole moment Q (Stone, IAEA, INDC(NDS)-0833, 2021). A site's number counts its element's sites in the structure's order.", "Spin–orbit coupling is left out, which can move the gradients at and beside Pu. In our tests it moved some heavy elements' by next to nothing, and Bi's in Bi₂Se₃ by over half.", "The gradients are those of the magnetic state, whose order, uneven filling of the orbitals or slight distortion can give a site a gradient or an asymmetry that the structure's symmetry forbids. Where it makes a site's atoms differ, the largest is given. An NQR line leaves out the hyperfine field of that order, which would split it.", "The remaining notes are on the crystal's structure and ground state.", "A partly filled 5f shell has several states in r²SCAN, and a calculation can end in one that is up to 0.1 eV per atom above the lowest, with another gap and another ranking of the magnetic orders.", "r²SCAN puts the filled 5f levels of plutonium too high and the empty ones too low, so the real gap may be much wider than r²SCAN's.", "r²SCAN+rVV10 can choose the wrong magnetic order, or give one to a crystal that really has none."], "caution": "Some of these results are doubtful; see the notes after them.", "values": {"sites": {"Rb1": {"Vzz_1e21_V_per_m2": -6.52, "asymmetry": 0.13, "isotope": "87Rb", "quadrupole_coupling_size_MHz": 21.1, "highest_NQR_line_MHz": 10.6}, "Rb2": {"Vzz_1e21_V_per_m2": -5.26, "asymmetry": 0.09, "isotope": "87Rb", "quadrupole_coupling_size_MHz": 17.0, "highest_NQR_line_MHz": 8.51}, "Sc": {"Vzz_1e21_V_per_m2": 0.87, "asymmetry": 0.53, "Vzz_axis": "at 90° to its shortest bond (to Se)", "isotope": "45Sc", "quadrupole_coupling_size_MHz": 4.62, "highest_NQR_line_MHz": 0.961}, "Pu": {"Vzz_1e21_V_per_m2": null}, "Se1": {"Vzz_1e21_V_per_m2": -4.6, "asymmetry": 0.65}, "Se2": {"Vzz_1e21_V_per_m2": 5.09, "asymmetry": 0.84}}}, "structure": {"cell": {"a": 7.197, "b": 4.175, "c": 8.204, "beta": 106.93}, "sites": [["Rb", "1a", 0, 0, 0], ["Rb", "1e", 0.5, 0.5, 0], ["Sc", "1f", 0, 0.5, 0.5], ["Pu", "1g", 0.5, 0, 0.5], ["Se", "2m", 0.216, 0, 0.6902], ["Se", "2n", 0.2516, 0.5, 0.3039]], "relaxed_in": "r²SCAN+rVV10", "starting_structure": "a calculated one from the Alexandria database"}, "ground_state": {"method": "r²SCAN+rVV10", "program": "dft", "energy_above_hull_meV_per_atom": 17, "magnetic_order": "ferromagnetic"}, "notes_on_the_results": {"notes": ["In 10²¹ V/m², Vzz comes out as +12.5 (asymmetry 0.30) at Pu. That isn't given as a value, since the f shell may be partly filled, and this calculation can't be relied on for which of its orbitals are filled.", "Where the asymmetry is near 1, Vzz's sign and axis say little.", "The remaining notes are on the crystal's structure and ground state.", "The ground state's moments on plutonium are the spins alone, without the orbital moments that spin–orbit coupling brings. The real moments on plutonium, and their order, may be quite different, or they may vanish.", "The gap depends on the magnetic order: on the k-points of the final runs in r²SCAN+rVV10, an order with opposed spins at +1.6 meV per Pu has a gap about 0.4 eV wider than the given order's."]}, "run_times": {"this_property": ["r²SCAN+rVV10 single point with electric field gradients (8 atoms, 168 k-points, spin-polarised): 53 s on 16 vCPUs (Intel Xeon)."]}}